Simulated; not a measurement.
{"reaction": "PMe3 → PMe2 + Me", "what": "Loss of Me from trimethylphosphine as a radical, in the gas", "ligands": {"Me": "methyl"}, "about": "Each species is calculated as one uncharged molecule in vacuum, in its lowest form found, whatever its form in a real solid, liquid or vapour. Molecules are chosen to fill series, and some have never been made.", "series": ["Loss of Me from MMe3 as a radical, in the gas", "Loss of X from PMe2X as a radical, in the gas", "Loss of X from PX3 as a radical, in the gas", "Loss of Me from PMeZ2 as a radical, in the gas", "Loss of Me from PMeₙ as a radical, in the gas"], "method": {"program": "The DFT code, in Gaussian basis sets, with all electrons and scalar relativity (X2C).", "structures": "Shapes, conformers and spins were searched with the learned potential OrbMol-v2. The lowest few of each spin were then relaxed in PBE0-D3(BJ), which also gave the harmonic vibrations. That used x2c-TZVPPall on C and H, and the energies' basis on other atoms.", "energies": "Single points on those structures, each with a search for lower electronic states, in x2c-TZVPPall (quadruple zeta from K on) with added diffuse functions, and with no counterpoise correction. Open shells are unrestricted, and so is a singlet where that lowers it. Each species has the spin that is lowest in ωB97M-V, which is the main method. ωB97M(2) is a double hybrid.", "CCSD(T)": "On restricted Hartree–Fock orbitals, in x2c-TZVPPall, plus MP2's change on going to x2c-QZVPPall with added diffuse functions. Hf to Hg instead have cc-pwCVTZ-PP and cc-pwCVQZ-PP, with core potentials. The valence is correlated, with any shells just under it, and the rest is frozen. It isn't extrapolated to a complete basis.", "thermal_terms": "An ideal gas at 1 bar, of rigid rotors with PBE0-D3(BJ)'s unscaled harmonic vibrations. The entropy of modes under about 100 cm⁻¹ is damped by Grimme's formula. Only one conformer counts, so entropies and free energies of floppy molecules are rough. All the methods share these terms, and the spin–orbit shift.", "charges_and_bond_orders": "Intrinsic charges and spin populations come from the DFT code's own form of intrinsic atomic orbitals, and bond orders are Wiberg–Mayer indices in similar orbitals.", "spin_orbit_coupling": "Only degenerate radicals' first-order lowering is counted, from their PBE0 orbitals, or for a free atom from the DFT code's built-in PBE atom."}, "check_against_measurements": "On 36 measured main-group bond enthalpies (nearly all to H, halogens or alkyls, and none of them to Ga or In), ωB97M-V is off by a mean of 10 kJ/mol (3.1%), and passes the marks that were set beforehand. Its changes between like molecules are 18% off, and 40 of the 40 clear ones have the right sign. The other methods' mean errors are PBE0-D3(BJ) 4.7% on 39, r²SCAN-D4 5.4% on 39, ωB97M(2) 3.3%, CCSD(T) 3.3% on 38. Cases that the two ωB97M functionals were probably fitted to don't count for those.", "check_of_the_search": "Of 139 random reactions that were searched again, with 2.5 times the effort and other random starts, 0 of 263 species and 2 of 32 saddles came out over 4 kJ/mol lower. The largest fall in a barrier was 41 kJ/mol (13%). The reaction enthalpies moved by a mean of 0.1 kJ/mol (0.04%). That leaves out 1 whose repeat hadn't ended.", "products_less_reactants": {"enthalpy_at_298_K_kJ_per_mol": {"ωB97M-V": 313.6, "PBE0-D3(BJ)": 300.7, "r²SCAN-D4": 281.7, "ωB97M(2)": 315.4, "CCSD(T)": 305.5}, "agreement": "The 5 values agree on its sign. They span 34 kJ/mol, or 11% of ωB97M-V's.", "its_parts_kJ_per_mol": {"ωB97M-V electronic energy": 331.3, "spin–orbit shift": 0.0, "PBE0-D3(BJ) zero-point energy": -24.1, "heating to 298 K": 6.4}, "PBE0-D3(BJ)_entropy_at_298_K_J_per_mol_K": 173, "ωB97M-V_Gibbs_energy_at_1_bar_kJ_per_mol": {"298 K": 262, "500 K": 227, "700 K": 192}, "D3(BJ)_dispersion's_part_of_PBE0's_value_kJ_per_mol": 8.0}, "the_broken_bond_in_PBE0-D3(BJ)": {"ligand": "Me", "distances_Å": {"P–C": 1.839}, "bond_order": 0.98, "relaxed_force_constant_N_per_m": 291, "ligand's_intrinsic_charge_e": -0.19, "ligand's_Bader_charge_e": -0.52, "electronic_energy_to_part_the_unrelaxed_fragments_kJ_per_mol": 352, "their_relaxation_afterwards_kJ_per_mol": {"the rest": -1, "the ligand": -33}}, "ceilings_on_the_rate": {"method": "A rough ceiling, as no path was searched: the equilibrium constant, times the rate at which the two products would rejoin if every collision of hard spheres 5 Å across did so, and at most kT/h. A barrier to rejoining, a change of spin or the need to line up makes the real rate lower, perhaps by powers of ten. It's the forward rate alone, in the high-pressure limit, so a small molecule at a reactor's pressure can be far slower, and a surface far faster. The rates aren't checked against measurements, and an error of 10 kJ/mol changes one 8-fold at 300 °C. The methods share their entropies, whose error can be tenfold too, and isn't in the spread.", "200 °C": {"log10_of_the_rate_per_s": {"ωB97M-V": -15.5, "PBE0-D3(BJ)": -14.1, "r²SCAN-D4": -12.0, "ωB97M(2)": -15.7, "CCSD(T)": -14.6}, "spread_across_methods_in_powers_of_ten": 3.7, "in_ωB97M-V": {"set_by": "the products' parting", "ΔH_kJ_per_mol": 314, "log10_of_the_prefactor_of_exp(−ΔH/RT)_per_s": 19.2}}, "300 °C": {"log10_of_the_rate_per_s": {"ωB97M-V": -9.5, "PBE0-D3(BJ)": -8.4, "r²SCAN-D4": -6.6, "ωB97M(2)": -9.7, "CCSD(T)": -8.8}, "spread_across_methods_in_powers_of_ten": 3.1, "in_ωB97M-V": {"set_by": "the products' parting", "ΔH_kJ_per_mol": 314, "log10_of_the_prefactor_of_exp(−ΔH/RT)_per_s": 19.1}}, "400 °C": {"log10_of_the_rate_per_s": {"ωB97M-V": -5.3, "PBE0-D3(BJ)": -4.3, "r²SCAN-D4": -2.8, "ωB97M(2)": -5.5, "CCSD(T)": -4.7}, "spread_across_methods_in_powers_of_ten": 2.6, "in_ωB97M-V": {"set_by": "the products' parting", "ΔH_kJ_per_mol": 314, "log10_of_the_prefactor_of_exp(−ΔH/RT)_per_s": 19.0}}}, "species": [{"species": "PMe3", "name": "trimethylphosphine", "formula": "C3H9P", "spin": "singlet", "starts_relaxed": {"by the learned potential": 16, "by DFT, until clearly higher": 1}, "in_PBE0-D3(BJ)": {"bonds_to_the_centre": [{"ligand": "Me", "count": 3, "distances_Å": {"P–C": 1.839}, "bond_order": 0.98, "relaxed_force_constant_N_per_m": 291, "ligand's_intrinsic_charge_e": -0.19}], "angles_degrees": {"C–P–C": [99]}, "centre's_charge_e": {"intrinsic": 0.57, "Bader": 1.55}, "dipole_moment_D": 1.29, "highest_filled_level_eV": -6.33, "orbital_gap_eV": 6.17, "zero_point_energy_kJ_per_mol": 295.4, "entropy_at_298_K_J_per_mol_K": 315, "strongest_harmonic_infrared_bands_[cm⁻¹,km/mol]": [[723, 26], [954, 42], [967, 25], [3033, 59], [3121, 37]], "atoms_Å": "P 0.000 0.000 0.000; C 0.616 0.186 1.723; H -0.046 -0.291 2.451; H 1.610 -0.257 1.805; H 0.703 1.247 1.966; C -0.290 -1.816 -0.016; H -0.885 -2.146 0.840; H 0.669 -2.338 -0.003; H -0.807 -2.094 -0.936; C -1.731 0.574 0.240; H -2.220 0.068 1.077; H -2.305 0.390 -0.669; H -1.736 1.649 0.425"}}, {"species": "PMe2", "name": "dimethylphosphorus", "formula": "C2H6P", "spin": "doublet", "⟨S²⟩_in_ωB97M-V": 0.753, "starts_relaxed": {"by the learned potential": 16, "by DFT, until clearly higher": 1}, "in_PBE0-D3(BJ)": {"bonds_to_the_centre": [{"ligand": "Me", "count": 2, "distances_Å": {"P–C": 1.839}, "bond_order": 1.02, "relaxed_force_constant_N_per_m": 285, "ligand's_intrinsic_charge_e": -0.17}], "angles_degrees": {"C–P–C": [98]}, "centre's_charge_e": {"intrinsic": 0.34, "Bader": 1.01}, "centre's_intrinsic_spin_population": 0.97, "dipole_moment_D": 1.52, "highest_filled_level_eV": -5.94, "orbital_gap_eV": 3.81, "zero_point_energy_kJ_per_mol": 193.1, "entropy_at_298_K_J_per_mol_K": 293, "strongest_harmonic_infrared_bands_[cm⁻¹,km/mol]": [[718, 21], [967, 27], [1459, 22], [3030, 22], [3103, 15]], "atoms_Å": "P 0.000 0.000 0.000; C 0.549 -0.385 -1.713; H -0.306 -0.633 -2.349; H 1.062 0.476 -2.142; H 1.233 -1.237 -1.720; C -0.792 -1.613 0.393; H -1.197 -1.593 1.405; H -0.068 -2.429 0.323; H -1.608 -1.826 -0.304"}}, {"species": "Me", "name": "methyl radical", "formula": "CH3", "smiles": "[CH3]", "spin": "doublet", "⟨S²⟩_in_ωB97M-V": 0.753}], "run_times": ["search over shapes, conformers and spins, with the learned potential OrbMol-v2, 3 runs (4 to 13 atoms): 14 to 27 s each on 4 vCPUs (AMD EPYC).", "PBE0-D3(BJ) relaxations and vibrations, in the DFT code, 3 runs (4 to 13 atoms): 14 to 66 s each on 4 vCPUs (AMD EPYC, Intel Xeon).", "single points in four functionals, with PBE0's charges and bond orders, in the DFT code, 3 runs (4 to 13 atoms): 15 to 57 s each on 4 vCPUs (AMD EPYC).", "CCSD(T) in a triple-zeta basis, and MP2 in a quadruple-zeta one, in the DFT code (13 atoms): 27 s on 16 vCPUs (AMD EPYC).", "CCSD(T) in a triple-zeta basis, and MP2 in a quadruple-zeta one, in the DFT code (9 atoms): 36 s on 8 vCPUs (AMD EPYC).", "CCSD(T) in a triple-zeta basis, and MP2 in a quadruple-zeta one, in the DFT code (4 atoms): 4 s on 4 vCPUs (AMD EPYC).", "PBE0-D3(BJ) single points of the two unrelaxed fragments, in the DFT code (9 atoms): 7 s on 4 vCPUs (AMD EPYC)."]}